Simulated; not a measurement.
{"formula": "HgNp(PO4)2", "space_group": "C2/m", "property": "magnetic ground state among collinear orders", "method": {"name": "r²SCAN", "program": "dft", "known_error": "On compounds of Ce, Yb and the actinides in our tests, it told rightly whether a magnet has a net moment or is an antiferromagnet in 29 of 41, and gave moments to 30 of 43 that have no magnetic order."}, "notes": ["The moments are spins alone, and a site's is that within a sphere whose radius is about 0.4 of its atom's shortest bond.", "The values with spin–orbit coupling rest on a further run, with no atom moved and the spins started along c. All the others leave it out. A small change in an actinide's spin doesn't show that the coupling matters little.", "A partly filled 5f shell has several states in r²SCAN, and a calculation can end in one that is up to 0.1 eV per atom above the lowest, with another gap and another ranking of the magnetic orders.", "The moments on neptunium are the spins alone, without the orbital moment, which opposes the spin and is usually as large or larger. The real moments on neptunium, and their order, may be quite different, or they may vanish.", "The fillings of the 5f orbitals in these states weren't compared, so some of the difference between them may not be a coupling of the spins.", "r²SCAN puts the filled 5f levels of neptunium too high and the empty ones too low, so the real gap may be much wider than r²SCAN's, as it was by 1.5 to 2 eV in our tests of three dioxides.", "With spin–orbit coupling a gap in r²SCAN is usually too narrow, so it needn't be nearer the real one than the gap without."], "caution": "Some of these results are doubtful; see the notes after them.", "values": {"magnetic_order": "antiferromagnetic", "kind_of_order_is_decided_in_this_method": true, "net_moment_μB_per_formula_unit": 0.0, "site_moments_μB": {"Np": [2.6, -2.6]}, "with_spin_orbit": {"sizes_of_spin_moments_μB": {"Np": 2.47}}, "without_it_on_the_same_k_points": {"sizes_of_spin_moments_μB": {"Np": 2.6}}, "list_of_orders": [{"order": "the ground state's order (spins opposed in half of the Np–Np pairs at 5.20 Å and none at 7.71 Å)", "energy_meV_per_magnetic_atom": -131}, {"order": "spins opposed in half of the Np–Np pairs at 5.20 Å and all at 7.71 Å", "energy_meV_per_magnetic_atom": -131}, {"order": "parallel spins", "energy_meV_per_magnetic_atom": 0}, {"order": "spins opposed in none of the Np–Np pairs at 5.20 Å and all at 7.71 Å", "energy_meV_per_magnetic_atom": 0.0}, {"order": "spins opposed in all of the Np–Np pairs at 5.20 Å and none at 7.71 Å", "energy_meV_per_magnetic_atom": 0.7}]}, "structure": {"cell": {"a": 8.752, "b": 5.642, "c": 7.717, "beta": 100.28}, "sites": [["Hg", "2a", 0, 0, 0], ["Np", "2c", 0, 0, 0.5], ["P", "4i", 0.3275, 0, 0.268], ["O", "4i", 0.2263, 0, 0.4111], ["O", "4i", 0.2317, 0, 0.0802], ["O", "8j", 0.0691, 0.277, 0.7099]], "relaxed_in": "r²SCAN", "starting_structure": "a calculated one from the Alexandria database"}, "ground_state": {"method": "r²SCAN", "program": "dft", "energy_above_hull_meV_per_atom": 5}, "notes_on_the_results": {"notes": ["By their coarse meshes of k-points, the list's energies can be several meV off.", "Spins are opposed in half of the Np–Np pairs at 5.21 Å and in all at 5.64 Å. The spins form alternating (110) layers, 4.7 Å apart.", "This is the lowest state found from seven collinear starts. The list's distances and energies, per Np, are from rougher runs with fewer k-points, on the structure relaxed from parallel spins. With the two compared states relaxed and with the full k-points, this state lies 133 meV per Np below parallel spins. The list leaves out further states, from +0.8 up."]}}